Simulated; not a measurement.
{"formula": "Ba2Ag5Zn5", "space_group": "Pmmm", "property": "relaxed structure and formation energy", "method": {"name": "r²SCAN", "program": "dft", "known_error": "On alloys and other crystals with few anions or none in our tests, it missed measured formation enthalpies by 0.05 eV per atom and volumes by 1.5% on average. Its competing phases and elements may have used any of our builds. Put on one zero, their energies agreed within 0.13 meV per atom in nine of ten, but about one magnetic run in fifty ended in another state."}, "notes": ["A learned potential took the relaxation's first steps, and DFT finished it. No distortion of lower symmetry was looked for, except any that an order of spins or orbitals brings, so the crystal may be unstable against one.", "The hull is built from a list of measured and predicted phases of these elements, in the same method. Most of those were relaxed by a learned potential and then loosely by DFT, which in a few left the potential's cell as it was.", "In our tests the cohesive energies of 22 transition metals missed by 0.4 eV per atom on average, and a compound carries its elements' errors in proportion.", "The states at the Fermi level are averaged over about 0.1 eV.", "A label such as Ba1 counts that element's sites, in the structure's order.", "The formation energy is relative to bcc Ba, fcc Ag and hcp Zn.", "Our list of phases has no other structure of this formula, so none was compared."], "values": {"formation_energy_eV_per_atom": -0.171, "energy_above_hull_meV_per_atom": 61, "cohesive_energy_eV_per_atom": 2.32, "band_gap_eV": 0.0, "states_at_fermi_level_per_eV_per_atom": 0.44, "unenhanced_sommerfeld_coefficient_mJ_per_K2_per_mol_of_atoms": 1.03, "density_g_per_cm3": 7.4, "volume_Å3_per_atom": 21.34, "magnetic_order": "none", "dimensions_of_bonding": 3, "is_polar": false, "nearest_neighbours_Å": {"Ag–Zn": 2.74, "Ag–Ag": 2.9, "Ba–Ag": 3.27}, "neighbours": {"Ba1": "6 Ag (2 at 3.27 and 4 at 3.31 Å) and 12 Zn (4 at 3.58 and 8 at 3.64 Å)", "Ba2": "10 Ag (6 at 3.36 and 4 at 3.58 Å) and 8 Zn at 3.70 Å", "Ag1": "4 Ag at 2.90 Å, 4 Zn at 2.95 Å and 4 Ba at 3.58 Å [distorted icosahedron]", "Ag2": "4 Zn at 2.74 Å, 4 Ag (2 at 2.90 and 2 at 3.19 Å) and 3 Ba (1 at 3.27 and 2 at 3.36 Å)", "Ag3": "6 Zn (4 at 2.74 and 2 at 2.84 Å), 2 Ag at 3.19 Å and 3 Ba (2 at 3.31 and 1 at 3.36 Å)", "Zn1": "4 Ag at 2.84 Å, 4 Zn at 2.89 Å and 4 Ba at 3.58 Å [distorted icosahedron]", "Zn2": "5 Ag (4 at 2.74 and 1 at 2.95 Å), 3 Zn (1 at 2.80, 1 at 2.81 and 1 at 2.89 Å) and 4 Ba (2 at 3.64 and 2 at 3.70 Å) [icosahedron]"}, "lowest_mixture_of_other_formulas": [{"formula": "BaAg3Zn2", "space_group": "Cmcm", "share_of_atoms": 0.676, "formation_energy_eV_per_atom": -0.225, "structure_is_from": "OQMD"}, {"formula": "BaZn13", "space_group": "Fm-3c", "share_of_atoms": 0.206, "formation_energy_eV_per_atom": -0.216, "structure_is_from": "the Materials Project"}, {"formula": "BaAg2", "space_group": "P6/mmm", "share_of_atoms": 0.118, "formation_energy_eV_per_atom": -0.291, "structure_is_from": "the Materials Project"}], "energy_above_that_mixture_meV_per_atom": 61}, "structure": {"cell": {"a": 4.456, "b": 5.614, "c": 10.234}, "sites": [["Ba", "1a", 0, 0, 0], ["Ba", "1g", 0, 0.5, 0.5], ["Ag", "1d", 0.5, 0, 0.5], ["Ag", "2q", 0, 0, 0.3193], ["Ag", "2r", 0, 0.5, 0.1721], ["Zn", "1f", 0.5, 0.5, 0], ["Zn", "4v", 0.5, 0.2495, 0.2463]], "relaxed_in": "r²SCAN", "before_relaxation": {"source": "a calculated one from the Alexandria database", "space_group": "Pmmm", "cell": {"a": 4.512, "b": 5.666, "c": 10.393}, "sites": [["Ba", "1a", 0, 0, 0], ["Ba", "1g", 0, 0.5, 0.5], ["Ag", "1d", 0.5, 0, 0.5], ["Ag", "2q", 0, 0, 0.319], ["Ag", "2r", 0, 0.5, 0.1726], ["Zn", "1f", 0.5, 0.5, 0], ["Zn", "4v", 0.5, 0.249, 0.2488]]}}, "notes_on_the_results": {"notes": ["The BaAg₂ in the mixture lies 7 meV per atom below a measured form, which is in space group Imma (COD 2009180).", "No lower state came from starting with parallel spins."]}, "run_times": {"relaxation_and_ground_state": ["The learned potential PET-MAD, first guess at the structure, which DFT may not use (12 atoms): 11 s on 4 vCPUs (AMD EPYC).", "r²SCAN single point, 4 runs (12 atoms): from 13 s (140 k-points, light settings) to 26 s (140 k-points, spin-polarised, light settings) on 4 vCPUs (AMD EPYC), summing to 81 s.", "r²SCAN single point (12 atoms, 360 k-points): 17 s on 16 vCPUs (Intel Xeon).", "r²SCAN relaxation, 2 runs (12 atoms): 12 s (168 k-points, 4 steps) and 46 s (360 k-points, 5 steps) on 16 vCPUs (Intel Xeon).", "r²SCAN single point with band energies (12 atoms, 168 k-points, bands at 180 k-points): 22 s on 16 vCPUs (Intel Xeon).", "Together these used 32 vCPU-minutes."]}}